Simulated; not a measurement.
{"formula": "Ba2NdCu3O6", "space_group": "P4/mmm", "property": "magnetic ordering temperature, exchange couplings and magnons", "method": {"name": "r²SCAN linear response, with a classical Monte Carlo", "program": "Our DFT code and UppASD 6.0.2"}, "notes": ["The spins are turned slightly, with all the electrons free to relax, and the energy is mapped on E = −Σ J e·e over pairs of unit vectors, so a positive J favours parallel spins.", "The response leaves out the U with which the crystal was relaxed.", "The Curie–Weiss temperature is much rougher than an ordering temperature, and can have the wrong sign where couplings compete.", "A coupling's neighbours are the number of such pairs that an atom of its first site has, on average.", "With the same couplings, quantum spins S would have mean-field and Curie–Weiss temperatures (S + 1)/S times as large as these classical ones.", "An element's sites are numbered as they come in the structure.", "The remaining notes are on the crystal's structure and ground state.", "Nd is calculated as trivalent, with its 4f electrons held in the core, so their moment and levels are left out. Its PAW file is pslibrary's, regenerated with an added f projector that was set by agreement with VASP.", "In our tests on ten oxides and oxychlorides of divalent Cu, the gap in r²SCAN with a U missed measured ones by 0.4 eV on average, and was from 1.0 too narrow to 0.4 too wide.", "r²SCAN+U can choose the wrong magnetic order, or give one to a crystal that really has none."], "caution": "Some of these results are doubtful; see the notes after them.", "values": {"neel_temperature_without_4f_moments_K": 202, "mean_field_temperature_without_4f_moments_K": 362, "curie_weiss_temperature_without_4f_moments_K": -330, "model_keeps_the_order": true, "magnon_bandwidth_meV": 403, "fastest_magnon_speed_km_per_s": 120, "slowest_magnon_speed_km_per_s": 9.5, "mean_spins_with_what_they_induce_μB": {"Cu2": 0.65}, "chief_couplings": [{"pair": "Cu2–Cu2", "distance_Å": 3.5, "neighbours": 1, "spins": "opposed", "J_meV": -1.8}, {"pair": "Cu2–Cu2", "distance_Å": 3.9, "neighbours": 4, "spins": "opposed", "J_meV": -19.5}, {"pair": "Cu2–Cu2", "distance_Å": 5.24, "neighbours": 4, "spins": "parallel", "J_meV": 0.37}, {"pair": "Cu2–Cu2", "distance_Å": 5.51, "neighbours": 4, "spins": "parallel", "J_meV": 5.0}, {"pair": "Cu2–Cu2", "distance_Å": 7.8, "neighbours": 4, "spins": "parallel", "J_meV": -5.3}, {"pair": "Cu2–Cu2", "distance_Å": 8.41, "neighbours": 1, "spins": "opposed", "J_meV": -0.02}, {"pair": "Cu2–Cu2", "distance_Å": 8.72, "neighbours": 8, "spins": "opposed", "J_meV": -1.2}, {"pair": "Cu2–Cu2", "distance_Å": 11.02, "neighbours": 4, "spins": "parallel", "J_meV": 1.9}]}, "structure": {"cell": {"a": 3.898, "c": 11.912}, "sites": [["Ba", "2g", 0, 0, 0.3084], ["Nd", "1a", 0, 0, 0], ["Cu", "1d", 0.5, 0.5, 0.5], ["Cu", "2h", 0.5, 0.5, 0.1468], ["O", "2h", 0.5, 0.5, 0.348], ["O", "4i", 0, 0.5, 0.1285]], "relaxed_in": "r²SCAN+U (U = 3 eV on Cu)", "starting_structure": "a calculated one from the Materials Project"}, "ground_state": {"method": "r²SCAN+U", "program": "our DFT code", "energy_above_hull_meV_per_atom": 0, "magnetic_order_without_4f_moments": "antiferromagnetic"}, "notes_on_the_results": {"notes": ["In this calculation it is an insulator, with a gap of 0.21 eV. That is judged on a k-mesh, between whose points so narrow a gap may close. The 4f spins of Nd are left out, since those electrons are held in the core. So these results are for the other spins alone. In the real crystal the 4f spins couple to those, which can change the order, its temperature and its magnons, most where the other spins' own couplings are weak.", "All of one atom's couplings add up to: Cu2 +93.5 meV. In such a sum each counts as positive where it favours this order. The model fades them out between 7 and 14 Å, and each sum is of the faded ones, though the chief couplings are given whole. In the model, parallel spins lie 89 meV per spin above this order, with the structure held.", "In the model this order is stable against every small turn, so no spiral, canting or other order lies lower.", "In one direction its order has next to no stiffness, since its layers or chains are hardly coupled or since couplings cancel, and a lone layer or chain of such spins never quite orders. So the Monte Carlo's figure is only an estimate: the temperature at which the order spreads across the finite sample that was simulated, or across one of its layers. Whether and where the real crystal orders would depend on its anisotropy and on quantum fluctuations, which are left out.", "The magnons are from linear spin-wave theory without anisotropy. The highest magnons lie above this calculation's gap of about 0.21 eV, though the theory assumes that they lie far below the electrons' own excitations. So their bandwidth may be far too high.", "The response is on a k-mesh of 72 points, with a smearing of 0.05 eV. Our DFT code warned that this smearing is too wide for a gap on that mesh, so the couplings may be far from those at 0 K.", "On Cu, r²SCAN's magnons are probably too high, as Sr₂CuO₂Cl₂'s are by nearly half."]}, "run_times": {"this_property": ["Our DFT code, r²SCAN single point (24 atoms, 75 k-points, spin-polarised, light settings): 45 s on 4 vCPUs (AMD EPYC).", "Our DFT code, r²SCAN single point with exchange couplings (24 atoms, 72 k-points, spin-polarised): 84 s on 16 vCPUs (Intel Xeon).", "UppASD, classical Heisenberg Monte Carlo temperature scan with the model's ground state and spin waves (4 spins and 232 couplings per cell, supercells of some thousands of spins): 3.6 min on 2 vCPUs (AMD EPYC).", "Together these used 33 vCPU-minutes."]}}